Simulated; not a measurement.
{"formula": "CmSbBr6", "space_group": "C2", "property": "band gap", "method": {"name": "HSE06, without phonons or spin–orbit coupling, but for the values that name the coupling", "program": "dft", "known_error": "We have no test on such magnets, and in our tests on four magnetic dioxides of actinides HSE06 missed the measured gap by 0.3 eV on average."}, "notes": ["The least direct gap is taken within one spin.", "HSE06's band edges were sought on its k-mesh, at points where the ground state's bands lie at or near their edges, and where its own levels pointed to a narrower gap. So a place that symmetry doesn't fix is usually taken from those bands, and is only rough.", "That is with the moments along c, and is only an estimate, since a magnet's band edges may be other states in the two methods.", "Coordinates of k are in the reciprocal axes of the conventional cell.", "The remaining notes are on the crystal's structure and ground state.", "Nearly all the compounds of Cm from which the hull is built are copies of like elements' compounds, so a missing competing phase is likelier than usual.", "r²SCAN+rVV10 can choose the wrong magnetic order, or give one to a crystal that really has none."], "caution": "The crystal's structure or ground state is in some doubt; see the notes after the results.", "structure": {"cell": {"a": 7.145, "b": 12.349, "c": 6.753, "beta": 110.49}, "sites": [["Cm", "2a", 0, 0, 0], ["Sb", "2a", 0, 0.3328, 0], ["Br", "4c", 0.2375, 0.169, 0.2575], ["Br", "4c", 0.2419, 0.3361, 0.7496], ["Br", "4c", 0.2495, 0.9938, 0.7479]], "relaxed_in": "r²SCAN+rVV10", "starting_structure": "a guess, made by putting other elements into another crystal's structure, with its cell estimated from like compounds, by learned potentials and a fit to DFT's volumes"}, "values": {"band_gap_eV": 3.67, "gap_type": "between opposite spins", "valence_top_at": "near k = (0.24, 0, 0.25)", "conduction_bottom_at": "zone-boundary point k = (0.5, 0.5, −0.5)", "least_direct_gap_eV": 3.82, "least_direct_gap_at": "near k = (0.24, 0, 0.25)", "band_gap_with_spin_orbit_eV": 3.49}, "ground_state": {"method": "r²SCAN+rVV10", "program": "dft", "energy_above_hull_meV_per_atom": 36, "band_gap_eV": 2.87, "band_gap_with_spin_orbit_eV": 2.68, "magnetic_order": "ferromagnetic", "kind_of_order_is_decided_in_this_method": false}, "notes_on_the_results": {"notes": ["The valence top is in the majority spin, and the conduction bottom in the other.", "The gap with spin–orbit coupling is HSE06's, less the 0.18 eV that the coupling takes from the gap in r²SCAN+rVV10 on this structure.", "The remaining notes are on the crystal's structure and ground state.", "The magnetic order is undecided, since the lowest states are too close to rank with confidence."]}, "run_times": {"this_property": ["HSE06 single point with band energies (8 atoms, 3×3×3 k-mesh, bands at 9 k-points, spin-polarised): 4.1 min on 16 vCPUs (Intel Xeon)."]}}